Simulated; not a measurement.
{"formula": "Y2Cu2Sn3", "space_group": "Cmcm", "property": "Mössbauer parameters", "of": {"nucleus": "119Sn"}, "method": {"name": "r²SCAN", "program": "dft", "known_error": "In our tests its isomer shifts missed 27 measured ones by 0.12 mm/s on average, and its splittings were typically a quarter off, and too large for tin(II)."}, "notes": ["The parameters are for atoms at rest. Velocities are for the γ ray of 23.87 keV. The splitting has the sign of eQVzz, for the excited level's tabulated quadrupole moment Q of −132 mb (Stone, IAEA, INDC(NDS)-0833, 2021). A site's number counts its element's sites in the structure's order.", "The isomer shift is against CaSnO₃ or SnO₂, from the density at the nucleus by a straight line that is fitted to the measured shifts of 27 sites. How well it ranks similar crystals hasn't been tested.", "Spin–orbit coupling is left out, which can move the gradients at and beside Sn. In our tests it moved some heavy elements' by next to nothing, and Bi's in Bi₂Se₃ by over half.", "The remaining notes are on the crystal's structure and ground state.", "r²SCAN puts grey tin, the reference for Sn, about 0.1 eV per atom too far below white tin, the metal (against the real difference in Mehl et al., arXiv:2010.07168). So a metal's formation energy can be about 0.1 eV too high for each Sn atom, as our fit to measured intermetallics also finds, with a wide scatter. That changes its energy above the hull only where elemental Sn is a competing phase."], "structure": {"cell": {"a": 4.502, "b": 19.343, "c": 7.05}, "sites": [["Y", "4c", 0, 0.0407, 0.25], ["Y", "4c", 0, 0.8395, 0.25], ["Cu", "8f", 0, 0.2966, 0.5549], ["Sn", "4c", 0, 0.2143, 0.25], ["Sn", "8f", 0, 0.4272, 0.0451]], "relaxed_in": "r²SCAN", "starting_structure": "a guess, made by putting other elements into a known structure and scaling its cell"}, "values": {"sites": {"Sn1": {"isomer_shift_mm_per_s": 1.63, "quadrupole_splitting_mm_per_s": -0.46, "Vzz_1e21_V_per_m2": 5.06, "asymmetry": 0.77, "Vzz_axis": "along c"}, "Sn2": {"isomer_shift_mm_per_s": 1.89, "quadrupole_splitting_mm_per_s": 1.23, "Vzz_1e21_V_per_m2": -14.8, "asymmetry": 0.15, "Vzz_axis": "along a"}}, "mean_isomer_shift_mm_per_s": 1.81}, "ground_state": {"method": "r²SCAN", "program": "dft", "energy_above_hull_meV_per_atom": 46, "magnetic_order": "none"}, "notes_on_the_results": {"notes": ["By Löwdin's projections, Sn1's valence shell holds 1.44 s and 3.38 p electrons, of which the p orbital along the axis of Vzz holds 1.09 electrons, and the two across it 1.14 each on average; Sn2's valence shell holds 1.37 s and 3.02 p electrons, of which the p orbital along the axis of Vzz holds 1.15 electrons, and the two across it 0.93 each on average. These counts move charge from anions to cations, so they compare only between sites with like neighbours, and to about 0.03 electron. In our tests such counts followed large changes of a gradient, but not always those of about 10%. In a few test crystals an s electron was worth about +3.6 mm/s of shift, and a p electron −0.4."]}, "run_times": {"this_property": ["r²SCAN single point with electric field gradients, 2 runs (14 atoms): 8 s (360 k-points) and 16 s (756 k-points) on 16 vCPUs (AMD EPYC).", "r²SCAN single point (14 atoms, 360 k-points): 12 s on 16 vCPUs (AMD EPYC).", "Together these used 9.6 vCPU-minutes."]}}